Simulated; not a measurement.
{"formula": "Ba2Ir12Si7", "space_group": "P-6", "property": "electric field gradients and quadrupole couplings", "method": {"name": "r²SCAN", "program": "dft", "known_error": "These runs use's own PAW data, which differ from the ground state's."}, "notes": ["The gradients are for atoms at rest. Vzz is the tensor's principal value of largest size. A coupling is the size of eQVzz/h, for the isotope's tabulated quadrupole moment Q (Stone, IAEA, INDC(NDS)-0833, 2021). A site's number counts its element's sites in the structure's order.", "Spin–orbit coupling is left out, which can move the gradients at and beside Ir. In our tests it moved some heavy elements' by next to nothing, and Bi's in Bi₂Se₃ by over half."], "caution": "Some of these results are doubtful; see the notes after them.", "values": {"sites": {"Ba1": {"Vzz_1e21_V_per_m2": 3.51, "asymmetry": 0.0, "isotope": "137Ba", "quadrupole_coupling_size_MHz": 20.0, "highest_NQR_line_MHz": 10.0}, "Ba2": {"Vzz_1e21_V_per_m2": -2.61, "asymmetry": 0.0, "isotope": "137Ba", "quadrupole_coupling_size_MHz": 14.9, "highest_NQR_line_MHz": 7.44}, "Ir1": {"Vzz_1e21_V_per_m2": -17.4, "asymmetry": 0.04, "Vzz_axis": "at right angles to c (towards a neighbouring Si)", "isotope": "191Ir", "quadrupole_coupling_size_MHz": 344, "highest_NQR_line_MHz": 172}, "Ir2": {"Vzz_1e21_V_per_m2": -5.93, "asymmetry": 0.39, "Vzz_axis": "at right angles to c", "isotope": "191Ir", "quadrupole_coupling_size_MHz": 117, "highest_NQR_line_MHz": 59.9}, "Ir3": {"Vzz_1e21_V_per_m2": -12.1, "asymmetry": 0.45, "Vzz_axis": "at right angles to c (towards a neighbouring Si)", "isotope": "191Ir", "quadrupole_coupling_size_MHz": 238, "highest_NQR_line_MHz": 123}, "Ir4": {"Vzz_1e21_V_per_m2": -11.2, "asymmetry": 0.62, "Vzz_axis": "at right angles to c", "isotope": "191Ir", "quadrupole_coupling_size_MHz": 221, "highest_NQR_line_MHz": 118}, "Si1": {"Vzz_1e21_V_per_m2": 5.26, "asymmetry": 0.0}, "Si2": {"Vzz_1e21_V_per_m2": 1.68, "asymmetry": 0.82}, "Si3": {"Vzz_1e21_V_per_m2": -1.47, "asymmetry": 0.55}}}, "structure": {"cell": {"a": 9.861, "c": 3.912}, "sites": [["Ba", "1a", 0, 0, 0], ["Ba", "1d", "1/3", "2/3", 0.5], ["Ir", "3j", 0.1023, 0.3924, 0], ["Ir", "3j", 0.4004, 0.2154, 0], ["Ir", "3k", 0.0507, 0.7689, 0.5], ["Ir", "3k", 0.5364, 0.0974, 0.5], ["Si", "1e", "2/3", "1/3", 0], ["Si", "3j", 0.0652, 0.6243, 0], ["Si", "3k", 0.2727, 0.0407, 0.5]], "relaxed_in": "r²SCAN", "starting_structure": "a calculated one from the Alexandria database"}, "ground_state": {"method": "r²SCAN", "program": "dft", "energy_above_hull_meV_per_atom": 72, "magnetic_order": "none"}, "notes_on_the_results": {"notes": ["By Löwdin's projections in the DFT code, Ir1's d orbitals hold 8.07 electrons, and dxy + dx²−y² − (dxz + dyz)/2 − dz² is 0.00, with z along the axis of Vzz; Ir3's d orbitals hold 8.07 electrons, and dxy + dx²−y² − (dxz + dyz)/2 − dz² is +0.10, with z along the axis of Vzz; Ir4's d orbitals hold 8.07 electrons, and dxy + dx²−y² − (dxz + dyz)/2 − dz² is +0.05, with z along the axis of Vzz. These counts move charge from anions to cations, so they compare only between sites with like neighbours, and to about 0.03 electron. A positive imbalance makes Vzz more positive, but uneven p orbitals, which aren't counted, often outweigh it.", "The gradient at Ir1, Ir2, Ir3 and Ir4 is less sure than the known error says.", "At Ba1, Ba2, Si1, Si2 and Si3, a coarser mesh of k-points may change the gradient by up to a quarter, or by 0.04 × 10²¹ V/m² where it is small.", "Where the asymmetry is near 1, Vzz's sign and axis say little."]}, "run_times": {"this_property": ["r²SCAN single point with electric field gradients (21 atoms, 784 k-points): 12 min on 4 vCPUs (Intel Xeon).", "r²SCAN single point with electric field gradients on a coarser k-mesh as a check (21 atoms, 325 k-points): 2.3 min on 4 vCPUs (Intel Xeon).", "r²SCAN single point (21 atoms, 325 k-points): 41 s on 16 vCPUs (Intel Xeon).", "Together these used 69 vCPU-minutes."]}}